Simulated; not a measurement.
{"formula": "FeS2O6", "space_group": "P-1", "property": "Bader charges", "method": {"name": "r²SCAN+U (U = 2.5 eV on Fe), with Bader's analysis of the density", "program": "our DFT code", "known_error": "In our tests on over 100 crystals, our DFT code's and VASP's mean charges of an element differed by 0.01 e in the median, and by about 0.3 e at most, in perchlorates, where our DFT code's match a calculation with all the electrons."}, "notes": ["Sites are numbered by element in the order of the structure's list, and are given only where an element's atoms differ by 0.05 e or more.", "A Bader charge is not an oxidation state: in a salt it's usually smaller, and in an alloy it also counts how the atoms share the space.", "Our own script averages the atoms' charges, and gives any maximum of the density on a bond between two like atoms of a non-metal or metalloid to those atoms.", "The remaining notes are on the crystal's structure and ground state.", "In our tests on oxides, the gap in r²SCAN with a U missed measured ones by 0.5 eV on average, and was about as often too wide as too narrow.", "r²SCAN+U can choose the wrong magnetic order, or give one to a crystal that really has none."], "structure": {"cell": {"a": 6.4, "b": 6.517, "c": 6.79, "alpha": 94.1, "beta": 113.14, "gamma": 90.17}, "sites": [["Fe", "2i", 0.1126, 0.3531, 0.2089], ["S", "2i", 0.0712, 0.8602, 0.2977], ["S", "2i", 0.3385, 0.6282, 0.6704], ["O", "2i", 0.0383, 0.6727, 0.144], ["O", "2i", 0.1678, 0.0292, 0.2264], ["O", "2i", 0.2036, 0.7051, 0.7891], ["O", "2i", 0.2457, 0.4326, 0.5461], ["O", "2i", 0.3372, 0.7906, 0.5126], ["O", "2i", 0.4228, 0.3817, 0.1864]], "relaxed_in": "r²SCAN+U (U = 2.5 eV on Fe)", "starting_structure": "a calculated one from the Alexandria database"}, "values": {"mean_charges_e": {"Fe": 1.6, "S": 3.28, "O": -1.36}, "charges_of_unlike_sites_e": {"S1": 2.48, "S2": 4.07, "O1": -1.38, "O2": -1.35, "O3": -1.42, "O4": -1.41, "O5": -1.19, "O6": -1.4}, "mean_basin_volumes_Å3": {"Fe": 9.6, "S": 8.4, "O": 15.4}}, "ground_state": {"method": "r²SCAN+U", "program": "our DFT code", "energy_above_hull_meV_per_atom": 71, "magnetic_order": "antiferromagnetic"}, "notes_on_the_results": {"notes": ["The basins leave out 8% of the cell, where the density is under 0.001 electrons per bohr³."]}, "run_times": {"this_property": ["Our DFT code, r²SCAN+U single point with Bader charges (36 atoms, 80 k-points, spin-polarised): 42 s on 16 vCPUs (AMD EPYC)."]}}